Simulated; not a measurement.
{"formula": "SrMgGe", "space_group": "Pnma", "property": "point defect", "of": {"defect": "Li on Sr's site"}, "method": {"name": "r²SCAN supercell at one k-point, searched from several starting structures in PBEsol, corrected for its size, and set against HSE06's band edges", "program": "VASP 6.6.1, with our DFT code for the band edges and the permittivity, and pydefect 0.10.1 for the correction", "known_error": "Twenty-four acceptors' levels were 0.26 eV from measured ones on average, and mostly too deep; formation energies were 0.5 eV off for Schottky and Frenkel pairs, nearly all in halides, and a like calculation of neutral oxygen vacancies was 0.8 eV off."}, "notes": ["Charges from +1 to −1 were calculated, in a supercell of 48 atoms whose images lie 11.6 Å apart. There, at one mean-value k-point, away from Γ, VASP relaxed eight defect structures with PBEsol, and then, with r²SCAN, the best at each charge that the defect held. A relaxation stops, often at its first step in the second functional, once it is predicted to gain under 4 meV more in the first or 8 meV in the second, and that gain is counted. One that runs out of steps may have up to 50 meV left. The size correction (after Kumagai and Oba) uses a static permittivity of 23 to 31 by axis, from our DFT code's perturbation theory with r²SCAN. That functional gives this crystal a direct gap of only 0.32 eV, so the permittivity is a rough one, from a coarse k-mesh that avoids the points of high symmetry.", "Aligned by the mean electrostatic potential, HSE06's valence-band top lies 0.12 eV below r²SCAN's, and its conduction-band bottom 0.02 eV below r²SCAN's, whose gap is 0.30 eV with the supercell's settings. Unless it is said below, a deep level stays put while those edges move, so its depth changes by that edge's shift.", "Only the nearest neighbours are listed, so longer bonds may be left out.", "The remaining notes are on the crystal's structure and ground state.", "A real form can lie above another if it is made at high pressure or temperature. DFT can also misrank two forms, as r²SCAN puts rutile above anatase, and hcp Co above bcc."], "caution": "The crystal's structure or ground state is in some doubt; see the notes after the results.", "values": {"host_band_gap_eV": 0.39, "stable_charges": [0, -1], "transition_levels": [{"charges": "0/-1", "above_valence_band_eV": 0.01, "below_conduction_band_eV": 0.38, "kind": "shallow acceptor"}], "formation_energy_with_fermi_level_at_valence_band_top_eV": {"0": 0.53, "-1": 0.54}, "formation_energy_with_fermi_level_in_mid_gap_eV": 0.34, "growth_for_these_energies": {"favours_the_defect": "most", "chemical_potentials_from_elements_at_0_K_eV": {"Li": -0.46, "Sr": -1.14}, "in_equilibrium_with": ["solid LiSrGe₂ from the Materials Project", "solid Li₂SrMg₂Ge₂ from OQMD", "solid Sr₅Mg₁₉Ge₁₂ from the Materials Project"]}}, "structure": {"cell": {"a": 7.842, "b": 4.605, "c": 8.567}, "sites": [["Sr", "4c", 0.0151, 0.25, 0.1834], ["Mg", "4c", 0.1413, 0.25, 0.5629], ["Ge", "4c", 0.2803, 0.25, 0.8914]], "relaxed_in": "r²SCAN", "starting_structure": "a calculated one from the Materials Project"}, "ground_state": {"method": "r²SCAN", "program": "our DFT code", "energy_above_hull_meV_per_atom": 11, "magnetic_order": "none"}, "notes_on_the_results": {"notes": ["The level (0/−1) is shallow: no deeper state of its hole was found by a search that began in PBEsol, and a hydrogen-like model with a calculated band mass of 0.42 free-electron masses binds it by under 0.01 eV.", "At a charge of −1, it has 5 Ge at 2.99 to 3.50 Å, 6 Mg at 3.31 to 3.64 Å and 2 Sr at 3.73 Å, where Sr had 5 Ge at 3.25 to 3.33 Å, 6 Mg at 3.40 to 3.69 Å and 2 Sr at 3.90 Å, and lies 0.3 Å off the site.", "The remaining notes are on the crystal's structure and ground state.", "The crystal lies 11 meV per atom above another structure of this formula, one built by analogy with a form of BaMgGe, in space group P4/nmm.", "In r²SCAN, a gap as narrow as this crystal's is often half the real one, or less."]}, "run_times": {"this_property": ["Our DFT code, r²SCAN single point (12 atoms, 45 k-points): 9 s on 4 vCPUs (AMD EPYC).", "Our DFT code, HSE06 single point with band energies (12 atoms, 54 k-points, bands at 4 k-points): 85 s on 16 vCPUs (AMD EPYC).", "Our DFT code, r²SCAN single point with band energies (12 atoms, 72 k-points, bands at 4 k-points): 10 s on 4 vCPUs (AMD EPYC).", "Our DFT code, r²SCAN DFPT permittivity and Born charges with their ground state (12 atoms, 45 k-points): 1.7 min on 16 vCPUs (AMD EPYC).", "Our DFT code, r²SCAN DFPT Γ-point phonons with their ground state (12 atoms, 45 k-points): 11 min on 16 vCPUs (AMD EPYC).", "pydefect, finite-size charge corrections, 7 runs: 2 to 4 s each on 4 vCPUs (Intel Xeon), summing to 21 s.", "Its runs, timed or not, include those on the perfect crystal, and any on an element, but not those behind its hull of competing phases."]}}